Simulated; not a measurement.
{"formula": "RbAm2SbS8", "space_group": "Cm", "property": "magnetic ground state among collinear orders", "method": {"name": "r²SCAN+rVV10", "program": "dft", "known_error": "On compounds of Ce, Yb and the actinides in our tests, it told rightly whether a magnet has a net moment or is an antiferromagnet in 29 of 41, and gave moments to 30 of 43 that have no magnetic order."}, "notes": ["The moments are spins alone, and a site's is that within a sphere whose radius is about 0.4 of its atom's shortest bond.", "A label such as S1 counts that element's sites, in the structure's order.", "The values with spin–orbit coupling rest on a further run, with no atom moved and the spins started along c. All the others leave it out.", "The polarisation is averaged over about 0.1 eV.", "Nearly all the compounds of Am from which the hull is built are copies of like elements' compounds, so a missing competing phase is likelier than usual.", "A partly filled 5f shell has several states in r²SCAN, and a calculation can end in one that is up to 0.1 eV per atom above the lowest, with another gap and another ranking of the magnetic orders. In our tests against measurement, r²SCAN bound trivalent americium too weakly, by about 0.8 eV for each Am atom, and tetravalent by 0.4. So it can make americium divalent where it really isn't.", "The moments on americium are the spins alone, without the orbital moment. In trivalent americium, the usual kind, the orbital moment cancels the spin, so americium may really have no moment.", "r²SCAN+rVV10 can give a metal moments that are too large, or that the real one lacks, and can choose the wrong order."], "caution": "Some of these results are doubtful; see the notes after them.", "structure": {"cell": {"a": 7.959, "b": 11.249, "c": 7.137, "beta": 106.75}, "sites": [["Rb", "2a", 0, 0, 0], ["Am", "4b", 0.1281, 0.2502, 0.5418], ["Sb", "2a", 0.455, 0, 0.8394], ["S", "2a", 0.159, 0, 0.6127], ["S", "2a", 0.6369, 0, 0.6179], ["S", "4b", 0.3053, 0.3553, 0.2894], ["S", "4b", 0.3154, 0.1749, 0.2842], ["S", "4b", 0.4469, 0.2344, 0.8126]], "relaxed_in": "r²SCAN+rVV10", "starting_structure": "a guess, made by putting other elements into another crystal's structure, with its cell estimated from like compounds, by learned potentials and a fit to DFT's volumes"}, "values": {"magnetic_order": "ferromagnetic", "kind_of_order_is_decided_in_this_method": false, "net_moment_μB_per_formula_unit": 10.0, "magnetisation_T": 0.38, "site_moments_μB": {"Am": 5.55, "S1": -0.13, "S2": -0.13, "S3": -0.11, "S4": -0.16, "S5": -0.17}, "spin_polarisation_at_fermi_level_percent": 100, "whole_band_gap_of_the_insulating_spin_eV": 2.57, "with_spin_orbit": {"sizes_of_spin_moments_μB": {"Am": 5.28, "S": 0.12}, "net_spin_moment_μB_per_formula_unit": 9.69}, "without_it_on_the_same_k_points": {"sizes_of_spin_moments_μB": {"Am": 5.55, "S": 0.14}, "net_spin_moment_μB_per_formula_unit": 10.0}, "list_of_orders": [{"order": "parallel spins", "energy_meV_per_magnetic_atom": 0}, {"order": "spins opposed in none of the Am–Am pairs at 3.98 Å, none at 5.62 Å, all at 7.10 Å and all at 7.14 Å", "energy_meV_per_magnetic_atom": 4.2}, {"order": "spins opposed in none of the Am–Am pairs at 3.98 Å, half at 5.62 Å, none at 7.10 Å and none at 7.14 Å", "energy_meV_per_magnetic_atom": 12.0}, {"order": "spins opposed in none of the Am–Am pairs at 3.98 Å, all at 5.62 Å, none at 7.10 Å and none at 7.14 Å", "energy_meV_per_magnetic_atom": 19.6}]}, "ground_state": {"method": "r²SCAN+rVV10", "program": "dft", "energy_above_hull_meV_per_atom": 58}, "notes_on_the_results": {"notes": ["By their coarse meshes of k-points, the list's energies can be several meV off.", "One compound that might be among its lowest competing phases, Am₆Sb₆S₁₇ (structure by analogy, space group P2_12_12_1, with 116 atoms in its primitive cell), went uncalculated, so the energy above the hull may be too low.", "The magnetic order is undecided, since the lowest states are too close to rank with confidence. One of them has opposed spins and no net moment, and the values are for another. The pairs that S bridges at over 140° are Am–S–Am at 5.62 Å (159 to 160°).", "This is the lowest state found from 11 collinear starts. The list's distances and energies, per Am, are from rougher runs with fewer k-points, on the structure relaxed from parallel spins. With the full k-points, and relaxed only where that promised a gain, the best other state lies 4.0 meV per Am higher. The list leaves out further states, from +22 up.", "It is a half-metal, with its gap in the minority spin. r²SCAN puts the filled 5f levels of americium too high and the empty ones too low, which can close a gap, and then makes its magnetic order and spin polarisation unreliable."]}}